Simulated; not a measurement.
{"series": "Ions by the loss of vinyl from Si(vinyl)X2, in the gas", "what_changes": "the ligand X", "about": "These values are gathered from the members' own records, and the series may have further members that aren't given here. A pair of members is compared in the methods that have both. The methods disagree on it if two put it in opposite orders, each by more than any stated margin, and it's otherwise too close to tell if one is within that margin. Signs are counted likewise. A percentage is null where the mean size is within the margin. Agreement between methods doesn't show that they're right.", "quantities": [{"quantity": "the threshold at 0 K of dissociative attachment, with the electron on what is lost, in eV", "methods_and_checks": ["A threshold is the least energy that an electron has to bring for the parts at rest, with no barrier or resonance calculated, and a negative one means that the step gives out energy. Single points in PySCF, in a triple-zeta basis with diffuse functions (quadruple zeta for CCSD(T)), on ωB97X-D3(BJ) structures, with a shared spin–orbit shift and, unless the value is vertical, zero-point energy. A member may never have been made. Each ion has the lowest form that any start reached. Other isomers weren't searched for, and may lie lower. Thresholds of attachment aren't checked against measurements."], "members": [{"member": "e⁻ + SiH2(vinyl) → SiH2 + C2H3⁻ (X = H)", "ωB97M-V": 2.39, "PBE0-D3(BJ)": 2.83, "r²SCAN-D4": 2.91, "B2GP-PLYP-D3(BJ)": 2.65, "CCSD(T)": 2.49}, {"member": "e⁻ + SiMe2(vinyl) → SiMe2 + C2H3⁻ (X = Me)", "ωB97M-V": 2.29, "PBE0-D3(BJ)": 2.74, "r²SCAN-D4": 2.79, "B2GP-PLYP-D3(BJ)": 2.56, "CCSD(T)": 2.41}, {"member": "e⁻ + Si(vinyl)F2 → SiF2 + C2H3⁻ (X = F)", "ωB97M-V": 1.22, "PBE0-D3(BJ)": 1.7, "r²SCAN-D4": 1.77, "B2GP-PLYP-D3(BJ)": 1.55, "CCSD(T)": 1.39}, {"member": "e⁻ + Si(vinyl)Cl2 → SiCl2 + C2H3⁻ (X = Cl)", "ωB97M-V": 1.53, "PBE0-D3(BJ)": 1.98, "r²SCAN-D4": 2.01, "B2GP-PLYP-D3(BJ)": 1.83, "CCSD(T)": 1.68}], "agreement": {"margin": 0.05, "all methods": {"on_each_member's_sign": {"agree": 4, "disagree": 0}, "on_each_pair's_order": {"agree": 6, "disagree": 0}}, "PBE0-D3(BJ) against ωB97M-V": {"on_each_member's_sign": {"agree": 4, "disagree": 0}, "on_each_pair's_order": {"agree": 6, "disagree": 0}, "mean_difference": 0.455, "mean_absolute_difference_as_percent_of_the_mean_size": 24.5, "mean_absolute_difference_in_changes_between_members_as_percent_of_their_mean_size": 2.8}, "r²SCAN-D4 against ωB97M-V": {"on_each_member's_sign": {"agree": 4, "disagree": 0}, "on_each_pair's_order": {"agree": 6, "disagree": 0}, "mean_difference": 0.512, "mean_absolute_difference_as_percent_of_the_mean_size": 27.6, "mean_absolute_difference_in_changes_between_members_as_percent_of_their_mean_size": 5.4}, "B2GP-PLYP-D3(BJ) against ωB97M-V": {"on_each_member's_sign": {"agree": 4, "disagree": 0}, "on_each_pair's_order": {"agree": 6, "disagree": 0}, "mean_difference": 0.29, "mean_absolute_difference_as_percent_of_the_mean_size": 15.6, "mean_absolute_difference_in_changes_between_members_as_percent_of_their_mean_size": 5.6}, "CCSD(T) against ωB97M-V": {"on_each_member's_sign": {"agree": 4, "disagree": 0}, "on_each_pair's_order": {"agree": 6, "disagree": 0}, "mean_difference": 0.135, "mean_absolute_difference_as_percent_of_the_mean_size": 7.3, "mean_absolute_difference_in_changes_between_members_as_percent_of_their_mean_size": 5.6}}}, {"quantity": "the threshold at 0 K of dissociative ionisation, in eV", "methods_and_checks": ["A threshold is the least energy that an electron has to bring for the parts at rest, with no barrier or resonance calculated, and a negative one means that the step gives out energy. Single points in PySCF, in a triple-zeta basis with diffuse functions (quadruple zeta for CCSD(T)), on ωB97X-D3(BJ) structures, with a shared spin–orbit shift and, unless the value is vertical, zero-point energy. A member may never have been made. Each ion has the lowest form that any start reached. Other isomers weren't searched for, and may lie lower. The check that follows covers only the members that are marked as within it. On 16 measured thresholds of dissociative ionisation (of halomethanes, three hydrides and three carbonyls), ωB97M-V is off by a mean of 0.25 eV (2.1%), which passes the limit of 3% that was set beforehand, as do its trends."], "members": [{"member": "e⁻ + SiH2(vinyl) → SiH2⁺ + C2H3 + 2 e⁻ (X = H)", "ωB97M-V": 12.13, "PBE0-D3(BJ)": 12.28, "r²SCAN-D4": 12.24, "B2GP-PLYP-D3(BJ)": 12.15, "CCSD(T)": 12.26}, {"member": "e⁻ + SiMe2(vinyl) → SiMe2⁺ + C2H3 + 2 e⁻ (X = Me)", "ωB97M-V": 10.74, "PBE0-D3(BJ)": 10.82, "r²SCAN-D4": 10.73, "B2GP-PLYP-D3(BJ)": 10.8, "CCSD(T)": 10.93}, {"member": "e⁻ + Si(vinyl)F2 → SiF2⁺ + C2H3 + 2 e⁻ (X = F)", "ωB97M-V": 12.71, "PBE0-D3(BJ)": 12.84, "r²SCAN-D4": 12.68, "B2GP-PLYP-D3(BJ)": 12.78, "CCSD(T)": 12.83}, {"member": "e⁻ + Si(vinyl)Cl2 → SiCl2⁺ + C2H3 + 2 e⁻ (X = Cl)", "ωB97M-V": 11.86, "PBE0-D3(BJ)": 11.96, "r²SCAN-D4": 11.8, "B2GP-PLYP-D3(BJ)": 11.93, "CCSD(T)": 11.97}], "agreement": {"margin": 0.05, "all methods": {"on_each_member's_sign": {"agree": 4, "disagree": 0}, "on_each_pair's_order": {"agree": 6, "disagree": 0}}, "PBE0-D3(BJ) against ωB97M-V": {"on_each_member's_sign": {"agree": 4, "disagree": 0}, "on_each_pair's_order": {"agree": 6, "disagree": 0}, "mean_difference": 0.115, "mean_absolute_difference_as_percent_of_the_mean_size": 1.0, "mean_absolute_difference_in_changes_between_members_as_percent_of_their_mean_size": 3.9}, "r²SCAN-D4 against ωB97M-V": {"on_each_member's_sign": {"agree": 4, "disagree": 0}, "on_each_pair's_order": {"agree": 6, "disagree": 0}, "mean_difference": 0.0025, "mean_absolute_difference_as_percent_of_the_mean_size": 0.4, "mean_absolute_difference_in_changes_between_members_as_percent_of_their_mean_size": 8.6}, "B2GP-PLYP-D3(BJ) against ωB97M-V": {"on_each_member's_sign": {"agree": 4, "disagree": 0}, "on_each_pair's_order": {"agree": 6, "disagree": 0}, "mean_difference": 0.055, "mean_absolute_difference_as_percent_of_the_mean_size": 0.5, "mean_absolute_difference_in_changes_between_members_as_percent_of_their_mean_size": 2.6}, "CCSD(T) against ωB97M-V": {"on_each_member's_sign": {"agree": 4, "disagree": 0}, "on_each_pair's_order": {"agree": 6, "disagree": 0}, "mean_difference": 0.137, "mean_absolute_difference_as_percent_of_the_mean_size": 1.2, "mean_absolute_difference_in_changes_between_members_as_percent_of_their_mean_size": 4.0}}}, {"quantity": "the threshold at 0 K of dissociative attachment, with the electron on what remains, in eV", "methods_and_checks": ["A threshold is the least energy that an electron has to bring for the parts at rest, with no barrier or resonance calculated, and a negative one means that the step gives out energy. Single points in PySCF, in a triple-zeta basis with diffuse functions (quadruple zeta for CCSD(T)), on ωB97X-D3(BJ) structures, with a shared spin–orbit shift and, unless the value is vertical, zero-point energy. A member may never have been made. Each ion has the lowest form that any start reached. Other isomers weren't searched for, and may lie lower. Thresholds of attachment aren't checked against measurements."], "members": [{"member": "e⁻ + SiH2(vinyl) → SiH2⁻ + C2H3 (X = H)", "ωB97M-V": 2.11, "PBE0-D3(BJ)": 2.11, "r²SCAN-D4": 1.99, "B2GP-PLYP-D3(BJ)": 2.22, "CCSD(T)": 2.09}, {"member": "e⁻ + SiMe2(vinyl) → SiMe2⁻ + C2H3 (X = Me)", "ωB97M-V": 2.67, "PBE0-D3(BJ)": 2.71, "r²SCAN-D4": 2.59, "B2GP-PLYP-D3(BJ)": 2.75, "CCSD(T)": 2.63}, {"member": "e⁻ + Si(vinyl)F2 → SiF2⁻ + C2H3 (X = F)", "ωB97M-V": 1.72, "PBE0-D3(BJ)": 1.77, "r²SCAN-D4": 1.74, "B2GP-PLYP-D3(BJ)": 1.88, "CCSD(T)": 1.81}, {"member": "e⁻ + Si(vinyl)Cl2 → SiCl2⁻ + C2H3 (X = Cl)", "ωB97M-V": 1.16, "PBE0-D3(BJ)": 1.2, "r²SCAN-D4": 1.13, "B2GP-PLYP-D3(BJ)": 1.26, "CCSD(T)": 1.19}], "agreement": {"margin": 0.05, "all methods": {"on_each_member's_sign": {"agree": 4, "disagree": 0}, "on_each_pair's_order": {"agree": 6, "disagree": 0}}, "PBE0-D3(BJ) against ωB97M-V": {"on_each_member's_sign": {"agree": 4, "disagree": 0}, "on_each_pair's_order": {"agree": 6, "disagree": 0}, "mean_difference": 0.0325, "mean_absolute_difference_as_percent_of_the_mean_size": 1.7, "mean_absolute_difference_in_changes_between_members_as_percent_of_their_mean_size": 3.0}, "r²SCAN-D4 against ωB97M-V": {"on_each_member's_sign": {"agree": 4, "disagree": 0}, "on_each_pair's_order": {"agree": 6, "disagree": 0}, "mean_difference": -0.0525, "mean_absolute_difference_as_percent_of_the_mean_size": 3.3, "mean_absolute_difference_in_changes_between_members_as_percent_of_their_mean_size": 9.6}, "B2GP-PLYP-D3(BJ) against ωB97M-V": {"on_each_member's_sign": {"agree": 4, "disagree": 0}, "on_each_pair's_order": {"agree": 6, "disagree": 0}, "mean_difference": 0.113, "mean_absolute_difference_as_percent_of_the_mean_size": 5.9, "mean_absolute_difference_in_changes_between_members_as_percent_of_their_mean_size": 5.1}, "CCSD(T) against ωB97M-V": {"on_each_member's_sign": {"agree": 4, "disagree": 0}, "on_each_pair's_order": {"agree": 6, "disagree": 0}, "mean_difference": 0.015, "mean_absolute_difference_as_percent_of_the_mean_size": 2.3, "mean_absolute_difference_in_changes_between_members_as_percent_of_their_mean_size": 8.9}}}]}